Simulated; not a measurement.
{"formula": "La6PSe3S2", "space_group": "C2/m", "property": "Bader charges", "method": {"name": "r²SCAN+rVV10, with Bader's analysis of the density", "program": "our DFT code", "known_error": "In our tests on over 100 crystals, our DFT code's and VASP's mean charges of an element differed by 0.01 e in the median, and by about 0.3 e at most, in perchlorates, where our DFT code's match a calculation with all the electrons."}, "notes": ["A Bader charge is not an oxidation state: in a salt it's usually smaller, and in an alloy it also counts how the atoms share the space.", "Our own script averages the atoms' charges, and gives any maximum of the density on a bond between two like atoms of a non-metal or metalloid to those atoms.", "Electrons between the atoms, as in an electride, count as an atom's unless the density has a maximum there."], "structure": {"cell": {"a": 18.556, "b": 4.234, "c": 8.519, "beta": 104}, "sites": [["La", "4i", 0.1622, 0, 0.0913], ["La", "4i", 0.1703, 0, 0.5734], ["La", "4i", 0.4965, 0, 0.7601], ["P", "2a", 0, 0, 0], ["Se", "2c", 0, 0, 0.5], ["Se", "4i", 0.3332, 0, 0.1677], ["S", "4i", 0.333, 0, 0.6666]], "relaxed_in": "r²SCAN+rVV10", "starting_structure": "a calculated one from the Alexandria database"}, "values": {"mean_charges_e": {"La": 1.58, "P": -1.9, "Se": -1.46, "S": -1.6}, "mean_basin_volumes_Å3": {"La": 23.0, "P": 31.2, "Se": 32.9, "S": 28.4}}, "ground_state": {"method": "r²SCAN+rVV10", "program": "our DFT code", "energy_above_hull_meV_per_atom": 2, "magnetic_order": "none"}, "run_times": {"this_property": ["Our DFT code, r²SCAN+rVV10 single point with Bader charges (12 atoms, 288 k-points): 17 s on 16 vCPUs (AMD EPYC)."]}}